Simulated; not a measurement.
{"formula": "Cs2TlYCl6", "space_group": "P2_1/c", "property": "Bader charges", "method": {"name": "r²SCAN+rVV10, with Bader's analysis of the density", "program": "our DFT code", "known_error": "In our tests on over 100 crystals, our DFT code's and VASP's mean charges of an element differed by 0.01 e in the median, and by about 0.3 e at most, in perchlorates, where our DFT code's match a calculation with all the electrons."}, "notes": ["A Bader charge is not an oxidation state: in a salt it's usually smaller, and in an alloy it also counts how the atoms share the space.", "Our own script averages the atoms' charges, and gives any maximum of the density on a bond between two like atoms of a non-metal or metalloid to those atoms.", "The values leave out spin–orbit coupling.", "The remaining notes are on the crystal's structure and ground state.", "The gap of a halide in r²SCAN+rVV10 is typically 25 to 35% too narrow, by our tests.", "With spin–orbit coupling a gap in r²SCAN+rVV10 is usually too narrow, so it needn't be nearer the real one than the gap without."], "caution": "The crystal's structure or ground state is in some doubt; see the notes after the results.", "values": {"mean_charges_e": {"Cs": 0.88, "Tl": 0.75, "Y": 2.17, "Cl": -0.78}, "mean_basin_volumes_Å3": {"Cs": 39.5, "Tl": 30.9, "Y": 13.8, "Cl": 35.8}}, "structure": {"cell": {"a": 7.576, "b": 8.128, "c": 13.454, "beta": 123.47}, "sites": [["Cs", "4e", 0.2284, 0.0654, 0.7521], ["Tl", "2a", 0, 0, 0], ["Y", "2d", 0.5, 0, 0.5], ["Cl", "4e", 0.177, 0.1728, 0.4666], ["Cl", "4e", 0.2921, 0.7229, 0.4645], ["Cl", "4e", 0.3402, 0.0141, 0.2701]], "relaxed_in": "r²SCAN+rVV10", "starting_structure": "a calculated one from the Alexandria database"}, "ground_state": {"method": "r²SCAN+rVV10", "program": "our DFT code", "energy_above_hull_meV_per_atom": 16, "magnetic_order": "none"}, "notes_on_the_results": {"notes": ["The basins leave out 2% of the cell, where the density is under 0.001 electrons per bohr³.", "The remaining notes are on the crystal's structure and ground state.", "Learned potentials relaxed some other structures of this formula and put them higher, and DFT didn't calculate them, so one may still be lower."]}, "run_times": {"this_property": ["Our DFT code, r²SCAN+rVV10 single point with Bader charges (20 atoms, 60 k-points): 26 s on 16 vCPUs (Intel Xeon)."]}}